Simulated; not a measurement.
{"formula": "Mn2Au3Al", "space_group": "Cmmm", "property": "magnetic ground state among collinear orders", "method": {"name": "r²SCAN", "program": "dft", "known_error": "On metals of V to Ni other than oxides and halides in our tests, it told rightly whether a magnet has a net moment or is an antiferromagnet in 82 of 96, made strong magnets' net moments 14% too large on average, and gave moments to 13 of 22 that have no magnetic order. Its competing phases and elements may have used any of our builds. Put on one zero, their energies agreed within 0.13 meV per atom in nine of ten, but about one magnetic run in fifty ended in another state."}, "notes": ["The moments are spins alone, and a site's is that within a sphere whose radius is about 0.4 of its atom's shortest bond.", "A label such as Mn1 counts that element's sites, in the structure's order.", "The values with spin–orbit coupling rest on a further run, with no atom moved and the spins started along c. All the others leave it out.", "Plain r²SCAN's moments in the antiferromagnetic metals that we tested were about right where the measured ones are large, but 1 to 2 μB too high where those are about 2 μB or less. Plain r²SCAN also gives moments, small or large, to many metals that have no magnetic order.", "r²SCAN's large moments on Mn made several metals' volumes over 5% too large in our tests."], "caution": "Some of these results are doubtful; see the notes after them.", "values": {"magnetic_order": "antiferromagnetic", "kind_of_order_is_decided_in_this_method": false, "net_moment_μB_per_formula_unit": 0.0, "site_moments_μB": {"Mn1": [4.22, -4.22], "Mn2": [4.11, -4.11], "Mn3": [4.19, -4.19]}, "with_spin_orbit": {"sizes_of_spin_moments_μB": {"Mn": {"from": 4.1, "to": 4.22}}}, "without_it_on_the_same_k_points": {"sizes_of_spin_moments_μB": {"Mn": {"from": 4.11, "to": 4.22}}}, "list_of_orders": [{"order": "spins opposed in none of the Mn1–Mn3 pairs at 3.17 Å, all of the Mn1–Mn2 pairs at 3.21 Å and none of the Mn3–Mn3 pairs at 3.22 Å", "energy_meV_per_magnetic_atom": -43}, {"order": "the ground state's order (spins opposed in half of the Mn1–Mn3 pairs at 3.17 Å, none of the Mn1–Mn2 pairs at 3.21 Å and half of the Mn3–Mn3 pairs at 3.22 Å)", "energy_meV_per_magnetic_atom": -42}, {"order": "spins opposed in all of the Mn1–Mn3 pairs at 3.17 Å, all of the Mn1–Mn2 pairs at 3.21 Å and all of the Mn3–Mn3 pairs at 3.22 Å", "energy_meV_per_magnetic_atom": -24}, {"order": "parallel spins", "energy_meV_per_magnetic_atom": 0}]}, "structure": {"cell": {"a": 4.443, "b": 13.379, "c": 6.58}, "sites": [["Mn", "2a", 0, 0, 0], ["Mn", "2d", 0, 0, 0.5], ["Mn", "4i", 0, 0.3338, 0], ["Au", "4l", 0, 0.5, 0.2518], ["Au", "8n", 0, 0.1703, 0.2621], ["Al", "4j", 0, 0.3385, 0.5]], "relaxed_in": "r²SCAN", "starting_structure": "a calculated one from the Alexandria database"}, "ground_state": {"method": "r²SCAN", "program": "dft", "energy_above_hull_meV_per_atom": 22}, "notes_on_the_results": {"notes": ["By their coarse meshes of k-points, the list's energies can be several meV off.", "The magnetic order is undecided, since the lowest states are too close to rank with confidence. One of them has a net moment of 4.3 μB per formula unit, and the values are for another. Spins are opposed in half of the Mn1–Mn3 pairs at 3.14 Å and in half of the Mn3–Mn3 pairs at 3.16 Å. The spins form alternating (110) layers, 1.4 Å apart.", "This is the lowest state found from 20 collinear starts. The list's distances and energies, per Mn, are from rougher runs with fewer k-points, on the structure to which parallel spins first relaxed. With the two compared states relaxed and with the full k-points, this state lies 50 meV per Mn below parallel spins. The order that is lowest in the list ends 0.7 meV per Mn above this one. The list leaves out further states, from −24 up.", "In its magnetic order, a distortion strains the crystal by up to 2.4% and shifts atoms by up to 0.03 Å, which is averaged out in the structure that is given."]}}